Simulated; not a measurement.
{"material": "P-6m2 NbN(10-10) on P2₁3 CoSi(100)", "family": "joints between two conductors", "design": {"substrate": "CoSi", "film": "NbN P-6m2", "fit": 1}, "method": "One abrupt interface between two stoichiometric slabs in vacuum, at 0 K, with the film strained to the substrate. Indices are on the axes of each space group's standard setting. Each crystal was relaxed beforehand in r²SCAN+rVV10 in VASP. The learned potential PET-MAD ranked its faces and endings, and with D3 chose the arrangement, and but for magnetic metals and some other magnets set the film's thinning and inner displacements and each slab's far face, which DFT holds as they are. r²SCAN+rVV10 in our DFT code (PAW, 480 eV, dipole correction) relaxed up to 6 Å on each side of the interface, and the same atoms of each slab alone, for up to three pairs of endings. The values are those of the pair with the highest work of separation less the cost of its two cuts, which is the potential's less what the bare slabs gain in DFT.", "check_against_measurements": {"summary": "The works were compared with published values for 30 pairs. The 6 pairs of solid elements, whose values rest on estimated surface energies, were 0.27 J/m² off (root mean square), but the 24 of a metal on a carbide, nitride or boride, mostly measured as liquid drops and then raised by 28% (the median by which the solid metals' calculated surface energies exceed their liquids' measured surface tensions), were 1.3 J/m² too high on average, and their differences hardly beat predicting none (1.15 against 1.26 J/m²). The work functions of 41 faces, nearly all of elements, were 0.31 eV off, and 0.11 eV too low on average. Works between other compounds, and the distance, are unchecked. About a fifth of the library was added after this comparison: most of its magnets, ordered alloys and semimetals, every crystal of over 24 atoms, and those with Pr, Nd or a noble gas.", "properties": {"work of separation": {"bar": "missed, with an error in a change of 1.18 J/m², against a bar of 0.45 and 1.44 for predicting no change", "least_change_taken_as_resolved": "1.45 J/m²"}, "contact potential": {"bar": "missed, with an error in a change of 0.41 eV, against a bar of 0.30 and 0.82 for predicting no change", "least_change_taken_as_resolved": "0.45 eV"}}}, "warnings": ["Nothing tests how far the two crystals would react in time, or whether this interface could be grown. Other faces, endings or oxygen contents can give very different values."], "substrate": {"formula": "CoSi", "space_group": "P2_13", "lattice_lengths_A": [4.376, 4.376, 4.376], "face": "(100)", "cells_in_the_ending": 1, "outer_planes_before_relaxing": "CoSi, CoSi at 0.9 Å, CoSi at 2.2 Å", "on_the_relaxed_bare_face": "each element's outermost atom lies at a depth of 0.0 Å for Si and 0.0 Å for Co", "bare_work_function_eV": 4.6}, "film": {"formula": "NbN", "space_group": "P-6m2", "lattice_lengths_A": [2.948, 2.948, 2.873], "face": "(10-10)", "cells_in_the_ending": 1, "outer_planes_before_relaxing": "N, Nb at 0.9 Å, N at 2.6 Å", "on_the_relaxed_bare_face": "each element's outermost atom lies at a depth of 0.0 Å for N and 0.6 Å for Nb", "note": "The lattice lengths are the unstrained crystal's, and the bare levels the strained film's.", "bare_work_function_eV": 5.61}, "fit": "9 cells of NbN(10-10) on 4 of CoSi(100), with [1-210] along [010], in 76.6 Å² and 186 atoms; the film is strained by +1.6% and −1.0% in the plane and +0.0% along its normal", "values": {"work_of_separation_J_per_m2": 2.02, "shortest_distance_across_A": 1.79, "contact_potential_eV": 1.01}, "standard_errors": {}, "definitions": {"work_of_separation_J_per_m2": "The energy to part the interface into two relaxed slabs, with the film still strained.", "shortest_distance_across_A": "The shortest distance between an atom of the substrate and one of the film.", "contact_potential_eV": "The film's work function less the substrate's, on the bare faces that join."}, "search": ["the learned potential PET-MAD, with D3's dispersion, relaxed 32 placings, and has a work of separation of 2.18 J/m² for this one", "CoSi ends, before relaxing and in one cell of its face, in CoSi, CoSi at 0.9 Å, CoSi at 2.2 Å", "NbN ends, before relaxing and in one cell of its face, in N, Nb at 0.9 Å, N at 2.6 Å"], "other_endings": [], "bonding": "shortest distance across 1.79 Å (N–Si, the film's atom first); contacts within 1.17 times their covalent radii and 0.7 Å of both atoms' shortest: N–Si 3.9 per nm² at 1.79–1.94 Å, N–Co 6.5 per nm² at 1.90–2.12 Å, Nb–Co 3.9 per nm² at 2.66–2.72 Å, Nb–Si 1.3 per nm² at 2.84 Å", "structure": {"cell_A": [[8.752, 0.0, 0.0], [0.0, 8.752, 0.0], [0.0, 0.0, 38.4]], "symbols": "Co Si Si Co Co Si Si Co Co Si Si Co Co Si Si Co Co Si Si Co Co Si Si Co Co Si Si Co Co Si Si Co Co Si Si Co Co Si Si Co Co Si Si Co Co Si Si Co Co Si Si Co Co Si Si Co Co Si Si Co Co Si Si Co Co Si Si Co Co Si Si Co Co Si Si Co Co Si Si Co Co Si Si Co Co Si Si Co Co Si Si Co Co Si Si Co Nb N Nb N Nb N Nb N Nb N Nb N Nb N Nb N Nb N Nb N Nb N Nb N Nb N Nb N Nb N Nb N Nb N Nb N Nb N Nb N Nb N Nb N Nb N Nb N Nb N Nb N Nb N Nb N Nb N Nb N Nb N Nb N Nb N Nb N Nb N Nb N Nb N Nb N Nb N Nb N Nb N Nb N Nb N Nb N Nb N", "substrate_atoms": 96, "positions_from_the_learned_potential_A": [[0.47, 1.76, 7.09], [2.67, 2.56, 7.02], [0.42, 3.94, 7.67], [2.64, 0.42, 7.9], [1.74, 2.65, 9.18], [3.97, 1.77, 9.17], [1.77, 0.41, 9.98], [3.92, 3.9, 10.06], [0.46, 1.72, 11.31], [2.6, 2.59, 11.35], [0.41, 3.97, 12.17], [2.64, 0.46, 12.21], [1.73, 2.64, 13.49], [3.97, 1.78, 13.53], [1.78, 0.4, 14.35], [3.93, 3.92, 14.37], [0.45, 1.71, 15.65], [2.61, 2.59, 15.65], [0.36, 3.99, 16.5], [2.66, 0.47, 16.53], [1.72, 2.68, 17.7], [3.98, 1.82, 17.83], [1.97, 0.68, 18.75], [3.8, 3.91, 18.63], [0.47, 6.13, 7.09], [2.67, 6.94, 7.02], [0.42, 8.32, 7.67], [2.64, 4.79, 7.9], [1.74, 7.03, 9.18], [3.97, 6.15, 9.17], [1.77, 4.78, 9.98], [3.92, 8.28, 10.06], [0.46, 6.1, 11.31], [2.6, 6.97, 11.35], [0.41, 8.34, 12.17], [2.64, 4.83, 12.21], [1.73, 7.02, 13.49], [3.97, 6.15, 13.53], [1.77, 4.79, 14.33], [3.93, 8.28, 14.4], [0.44, 6.11, 15.66], [2.6, 6.99, 15.71], [0.43, 8.37, 16.6], [2.65, 4.85, 16.47], [1.75, 7.01, 17.78], [4.08, 6.06, 17.89], [1.71, 4.82, 18.53], [3.84, 8.15, 18.58], [4.85, 1.76, 7.09], [7.05, 2.56, 7.02], [4.79, 3.94, 7.67], [7.02, 0.42, 7.9], [6.11, 2.65, 9.18], [8.34, 1.77, 9.17], [6.14, 0.41, 9.98], [8.29, 3.9, 10.06], [4.83, 1.72, 11.31], [6.97, 2.59, 11.35], [4.79, 3.97, 12.17], [7.02, 0.46, 12.21], [6.11, 2.64, 13.49], [8.34, 1.78, 13.53], [6.17, 0.39, 14.36], [8.29, 3.92, 14.38], [4.86, 1.69, 15.62], [7.01, 2.56, 15.69], [4.79, 3.97, 16.48], [7.02, 0.41, 16.7], [6.12, 2.63, 17.71], [8.38, 1.81, 18.0], [5.86, 0.57, 18.77], [8.29, 4.0, 18.68], [4.85, 6.13, 7.09], [7.05, 6.94, 7.02], [4.79, 8.32, 7.67], [7.02, 4.79, 7.9], [6.11, 7.03, 9.18], [8.34, 6.15, 9.17], [6.14, 4.78, 9.98], [8.29, 8.28, 10.06], [4.83, 6.1, 11.31], [6.97, 6.97, 11.35], [4.79, 8.34, 12.17], [7.02, 4.83, 12.21], [6.11, 7.02, 13.49], [8.34, 6.15, 13.53], [6.17, 4.79, 14.36], [8.28, 8.29, 14.43], [4.86, 6.11, 15.64], [6.96, 7.01, 15.83], [4.84, 8.26, 16.57], [7.0, 4.9, 16.63], [6.19, 6.99, 18.48], [8.36, 6.23, 18.03], [6.03, 4.58, 18.8], [8.64, 8.44, 18.97], [1.44, 5.59, 31.38], [8.73, 4.13, 30.53], [8.73, 5.59, 28.85], [7.27, 4.13, 27.99], [1.44, 5.59, 26.29], [8.73, 4.13, 25.44], [8.74, 5.58, 23.74], [7.28, 4.12, 22.9], [7.31, 5.6, 21.18], [8.72, 4.11, 20.52], [4.35, 5.59, 31.38], [2.89, 4.13, 30.53], [2.89, 5.59, 28.85], [1.43, 4.13, 27.99], [4.35, 5.59, 26.29], [2.9, 4.13, 25.44], [2.9, 5.58, 23.72], [1.44, 4.13, 22.86], [1.45, 5.61, 21.14], [2.91, 4.13, 20.39], [7.27, 5.59, 31.38], [5.81, 4.13, 30.53], [5.81, 5.59, 28.85], [4.35, 4.13, 27.99], [7.27, 5.59, 26.29], [5.82, 4.13, 25.44], [5.81, 5.58, 23.74], [4.35, 4.12, 22.85], [4.35, 5.61, 21.14], [5.85, 4.18, 20.53], [1.44, 2.67, 31.38], [8.73, 1.21, 30.53], [8.73, 2.67, 28.85], [7.27, 1.21, 27.99], [1.44, 2.67, 26.29], [8.73, 1.21, 25.44], [8.73, 2.67, 23.73], [7.26, 1.22, 22.91], [7.29, 2.67, 21.16], [8.69, 1.12, 20.49], [4.35, 2.67, 31.38], [2.89, 1.21, 30.53], [2.89, 2.67, 28.85], [1.43, 1.21, 27.99], [4.35, 2.67, 26.29], [2.9, 1.21, 25.44], [2.9, 2.67, 23.71], [1.43, 1.22, 22.89], [1.41, 2.66, 21.14], [2.78, 1.17, 20.4], [7.27, 2.67, 31.38], [5.81, 1.21, 30.53], [5.81, 2.67, 28.85], [4.35, 1.21, 27.99], [7.27, 2.67, 26.29], [5.82, 1.21, 25.44], [5.81, 2.67, 23.72], [4.35, 1.22, 22.87], [4.32, 2.68, 21.11], [5.84, 1.17, 20.43], [1.44, 8.51, 31.38], [8.73, 7.05, 30.53], [8.73, 8.5, 28.85], [7.27, 7.04, 27.99], [1.44, 8.5, 26.29], [8.73, 7.04, 25.44], [8.73, 8.5, 23.76], [7.27, 7.03, 22.93], [7.27, 8.48, 21.24], [8.73, 7.09, 20.5], [4.35, 8.51, 31.38], [2.89, 7.05, 30.53], [2.89, 8.5, 28.85], [1.43, 7.04, 27.99], [4.35, 8.5, 26.29], [2.9, 7.04, 25.44], [2.91, 8.51, 23.74], [1.45, 7.04, 22.91], [1.4, 8.48, 21.23], [2.97, 7.12, 20.4], [7.27, 8.51, 31.38], [5.81, 7.05, 30.53], [5.81, 8.5, 28.85], [4.35, 7.04, 27.99], [7.27, 8.5, 26.29], [5.82, 7.04, 25.44], [5.8, 8.51, 23.75], [4.36, 7.04, 22.9], [4.35, 8.49, 21.18], [5.86, 7.02, 20.45]], "relaxed_positions_A": [[0.47, 1.76, 7.09], [2.67, 2.56, 7.02], [0.42, 3.94, 7.67], [2.64, 0.42, 7.9], [1.74, 2.65, 9.18], [3.97, 1.77, 9.17], [1.77, 0.41, 9.98], [3.92, 3.9, 10.06], [0.46, 1.72, 11.31], [2.6, 2.59, 11.35], [0.41, 3.97, 12.17], [2.64, 0.46, 12.21], [1.73, 2.64, 13.49], [3.97, 1.78, 13.53], [1.78, 0.4, 14.34], [3.93, 3.92, 14.38], [0.44, 1.71, 15.67], [2.61, 2.58, 15.66], [0.33, 3.97, 16.52], [2.66, 0.45, 16.54], [1.72, 2.67, 17.71], [3.98, 1.82, 17.87], [1.98, 0.65, 18.77], [3.73, 3.92, 18.68], [0.47, 6.13, 7.09], [2.67, 6.94, 7.02], [0.42, 8.32, 7.67], [2.64, 4.79, 7.9], [1.74, 7.03, 9.18], [3.97, 6.15, 9.17], [1.77, 4.78, 9.98], [3.92, 8.28, 10.06], [0.46, 6.1, 11.31], [2.6, 6.97, 11.35], [0.41, 8.34, 12.17], [2.64, 4.83, 12.21], [1.73, 7.02, 13.49], [3.97, 6.15, 13.53], [1.77, 4.79, 14.33], [3.94, 8.28, 14.4], [0.43, 6.1, 15.69], [2.6, 6.99, 15.71], [0.43, 8.38, 16.62], [2.67, 4.84, 16.5], [1.76, 7.01, 17.8], [4.1, 6.07, 17.89], [1.67, 4.82, 18.49], [3.88, 8.15, 18.6], [4.85, 1.76, 7.09], [7.05, 2.56, 7.02], [4.79, 3.94, 7.67], [7.02, 0.42, 7.9], [6.11, 2.65, 9.18], [8.34, 1.77, 9.17], [6.14, 0.41, 9.98], [8.29, 3.9, 10.06], [4.83, 1.72, 11.31], [6.97, 2.59, 11.35], [4.79, 3.97, 12.17], [7.02, 0.46, 12.21], [6.11, 2.64, 13.49], [8.34, 1.78, 13.53], [6.17, 0.39, 14.36], [8.28, 3.93, 14.39], [4.86, 1.69, 15.66], [7.0, 2.55, 15.72], [4.79, 3.95, 16.51], [7.03, 0.4, 16.76], [6.13, 2.64, 17.76], [8.4, 1.81, 18.03], [5.85, 0.59, 18.82], [8.29, 4.01, 18.77], [4.85, 6.13, 7.09], [7.05, 6.94, 7.02], [4.79, 8.32, 7.67], [7.02, 4.79, 7.9], [6.11, 7.03, 9.18], [8.34, 6.15, 9.17], [6.14, 4.78, 9.98], [8.29, 8.28, 10.06], [4.83, 6.1, 11.31], [6.97, 6.97, 11.35], [4.79, 8.34, 12.17], [7.02, 4.83, 12.21], [6.11, 7.02, 13.49], [8.34, 6.15, 13.53], [6.17, 4.78, 14.36], [8.28, 8.3, 14.43], [4.86, 6.1, 15.66], [6.96, 7.01, 15.82], [4.85, 8.27, 16.57], [6.98, 4.92, 16.69], [6.19, 6.91, 18.67], [8.36, 6.27, 18.04], [5.98, 4.55, 18.88], [8.63, 8.43, 19.04], [1.41, 5.6, 31.44], [8.7, 4.14, 30.6], [8.7, 5.6, 28.92], [7.24, 4.14, 28.05], [1.41, 5.6, 26.35], [8.71, 4.14, 25.5], [8.72, 5.6, 23.8], [7.25, 4.14, 22.96], [7.27, 5.62, 21.26], [8.68, 4.12, 20.63], [4.33, 5.6, 31.44], [2.87, 4.14, 30.6], [2.87, 5.6, 28.92], [1.41, 4.14, 28.05], [4.33, 5.6, 26.35], [2.87, 4.14, 25.5], [2.88, 5.6, 23.79], [1.42, 4.14, 22.92], [1.42, 5.62, 21.2], [2.91, 4.16, 20.51], [7.25, 5.6, 31.44], [5.79, 4.14, 30.6], [5.78, 5.6, 28.92], [4.33, 4.14, 28.05], [7.25, 5.6, 26.35], [5.79, 4.14, 25.5], [5.79, 5.6, 23.81], [4.33, 4.14, 22.93], [4.32, 5.63, 21.24], [5.81, 4.21, 20.64], [1.41, 2.69, 31.44], [8.7, 1.22, 30.6], [8.7, 2.68, 28.92], [7.24, 1.22, 28.05], [1.41, 2.68, 26.35], [8.71, 1.22, 25.5], [8.71, 2.68, 23.79], [7.24, 1.23, 22.96], [7.26, 2.68, 21.23], [8.66, 1.13, 20.58], [4.33, 2.69, 31.44], [2.87, 1.22, 30.6], [2.87, 2.68, 28.92], [1.41, 1.22, 28.05], [4.33, 2.68, 26.35], [2.87, 1.22, 25.5], [2.88, 2.68, 23.78], [1.41, 1.23, 22.95], [1.39, 2.68, 21.2], [2.75, 1.17, 20.47], [7.25, 2.69, 31.44], [5.79, 1.22, 30.6], [5.78, 2.68, 28.92], [4.33, 1.22, 28.05], [7.25, 2.68, 26.35], [5.79, 1.22, 25.5], [5.78, 2.68, 23.79], [4.32, 1.23, 22.93], [4.31, 2.7, 21.18], [5.82, 1.18, 20.51], [1.41, 8.52, 31.44], [8.7, 7.06, 30.6], [8.7, 8.52, 28.92], [7.24, 7.06, 28.05], [1.41, 8.52, 26.35], [8.71, 7.06, 25.5], [8.71, 8.52, 23.83], [7.25, 7.05, 22.98], [7.24, 8.5, 21.31], [8.72, 7.12, 20.6], [4.33, 8.52, 31.44], [2.87, 7.06, 30.6], [2.87, 8.52, 28.92], [1.41, 7.06, 28.05], [4.33, 8.52, 26.35], [2.87, 7.06, 25.5], [2.88, 8.52, 23.81], [1.43, 7.05, 22.97], [1.39, 8.5, 21.31], [2.94, 7.13, 20.53], [7.25, 8.52, 31.44], [5.79, 7.06, 30.6], [5.78, 8.52, 28.92], [4.33, 7.06, 28.05], [7.25, 8.52, 26.35], [5.79, 7.06, 25.5], [5.78, 8.52, 23.82], [4.34, 7.06, 22.96], [4.31, 8.51, 21.25], [5.83, 7.04, 20.57]], "largest_force_eV_per_A": 0.053}, "run_times": ["structure search with the learned potential PET-MAD and D3 (186 atoms): 199 s on 16 vCPUs (Intel Xeon).", "r²SCAN+rVV10 relaxation of a slab in our DFT code, 3 runs (90 to 186 atoms): 88 to 370 s each on 16 vCPUs (AMD EPYC, Intel Xeon).", "r²SCAN+rVV10 single point of a slab in our DFT code, 3 runs (90 to 186 atoms): 31 to 384 s each on 16 vCPUs (AMD EPYC)."]}